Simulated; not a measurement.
{"formula": "LiZnP3O9", "space_group": "P2_12_12_1", "property": "orbital make-up of the electronic states", "method": {"name": "r²SCAN, with Löwdin's projections of the states", "program": "our DFT code", "known_error": "In our tests on 61 crystals, our DFT code and VASP agreed within 0.05 eV on a centre and 1 point on a share nine times in ten, but another choice of orbitals often changes a share by 10 to 60% of itself, and typically moves a centre by 0.1 eV, or by 0.3 for an early metal's d and 0.7 for a metal's p."}, "notes": ["Our DFT code projects the states on free atoms' orbitals, made orthogonal by Löwdin's method, and our own script averages over energy, so counts and shares are approximate.", "A shell's centre is the mean energy of the middle 80% of its filled states, over all its element's atoms, and its marks are the means around their 10% and 90% points. Its count includes its share of the bonds, so a formally empty shell has one too.", "What a shell has below the lowest energy that is counted, as in the 2s bands of N, O and F, is left out, so its count can be short.", "In our tests against measurement (in arXiv:1505.05245 and arXiv:2007.11150), r²SCAN put the d states of Zn and Cd 1.6 to 3.2 eV too high.", "Energies are from the valence-band top, and states are counted down to −12 eV, or −17 for Zn 3d. A shell may have gaps between its marks, so its centre is a mean and needn't be a level. Weight in a distant band can pull a mark far out, and the centre too.", "The shares of the highest filled and the lowest empty state are means over any states that are degenerate with them. Those within 0.3 eV can differ, since a flatter band nearby can outweigh that state.", "The remaining notes are on the crystal's structure and ground state.", "The gap in r²SCAN is typically 20 to 30% too narrow, by our tests."], "caution": "Some of these results are doubtful; see the notes after them.", "structure": {"cell": {"a": 8.345, "b": 8.529, "c": 8.642}, "sites": [["Li", "4a", 0.1521, 0.1346, 0.1162], ["Zn", "4a", 0.1291, 0.8567, 0.342], ["P", "4a", 0.0292, 0.3204, 0.8172], ["P", "4a", 0.1849, 0.4789, 0.3113], ["P", "4a", 0.2025, 0.809, 0.9411], ["O", "4a", 0.0403, 0.7724, 0.8475], ["O", "4a", 0.0885, 0.6143, 0.3677], ["O", "4a", 0.1047, 0.8746, 0.5822], ["O", "4a", 0.1182, 0.383, 0.1811], ["O", "4a", 0.1324, 0.1914, 0.8784], ["O", "4a", 0.14, 0.4641, 0.7642], ["O", "4a", 0.1585, 0.8631, 0.0988], ["O", "4a", 0.1886, 0.0923, 0.3446], ["O", "4a", 0.2246, 0.3645, 0.4537]], "relaxed_in": "r²SCAN", "starting_structure": "a measured one from the Crystallography Open Database"}, "values": {"filled_shells": {"Zn 3d": {"electrons_per_atom": 10.0, "centre_eV": -3.19, "lower_mark_eV": -4.8, "upper_mark_eV": -1.1}, "P 3p": {"electrons_per_atom": 1.1, "centre_eV": -5.72, "lower_mark_eV": -9.9, "upper_mark_eV": -1.8}, "O 2p": {"electrons_per_atom": 5.1, "centre_eV": -2.95, "lower_mark_eV": -7.2, "upper_mark_eV": -0.6}}, "shares_within_0.3_eV_of_the_valence_band_top_percent": {"O 2p": 82, "Zn 3d": 15, "P 3p": 1, "the rest": 3}, "shares_within_0.3_eV_of_the_conduction_band_bottom_percent": {"O 2p": 6, "P 3p": 1, "the rest": 93}, "shares_of_the_highest_filled_state_percent": {"O 2p": 81, "Zn 3d": 16, "P 3p": 1, "the rest": 2}, "shares_of_the_lowest_empty_state_percent": {"O 2p": 5, "the rest": 95}}, "ground_state": {"method": "r²SCAN", "program": "our DFT code", "energy_above_hull_meV_per_atom": 0, "magnetic_order": "none"}, "notes_on_the_results": {"notes": ["The rest of the states lies in shells that aren't named, such as most elements' outer s, or in no orbital, as between the atoms. At the conduction-band bottom it is so large that the named shells are a poor description. Most metals' empty p shells aren't projected on, so their neighbours' counts and shares take in part of that weight."]}, "run_times": {"this_property": ["Our DFT code, r²SCAN single point with density of states (56 atoms, 3×3×3 k-mesh, 7×7×7 k-mesh for the density of states): 3.0 min on 16 vCPUs (AMD EPYC)."]}}